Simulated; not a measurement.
{"formula": "TaN", "space_group": "P-6m2", "property": "core-level shift in X-ray photoemission", "of": {"line": "Ta 4f", "reference": "tantalum, in space group 229"}, "method": {"name": "r²SCAN without spin–orbit coupling, with a core electron lifted to the Fermi level on one atom in a supercell of 54 atoms, and the valence electrons relaxed (ΔSCF). Our own script subtracts the reference crystal's result", "program": "VASP 6.6.1", "known_error": "In our tests on 43 lines of metals it missed the measured shifts by 0.3 eV on average, and Pd's and Pt's in intermetallics were about 0.6 too high."}, "notes": ["A positive shift is a higher binding energy than the reference's. The initial-state part is from the level's depth in the ground state, and the screening part is positive where the hole is screened less well than in the reference. Satellites, vibrations and surfaces are left out.", "The level's depth is from the crystal's own cell, and the screening part from two runs of the supercell with the same settings, with the hole and without. There the hole's atom is a species of its own, and the others may have softer PAW files.", "The reference was calculated at its measured structure.", "The remaining notes are on the crystal's structure and ground state.", "A real form can lie above another if it is made at high pressure or temperature. DFT can also misrank two forms, as r²SCAN puts rutile above anatase, and hcp Co above bcc."], "caution": "Some of these results are doubtful; see the notes after them.", "structure": {"cell": {"a": 2.936, "c": 2.885}, "sites": [["Ta", "1a", 0, 0, 0], ["N", "1d", "1/3", "2/3", 0.5]], "relaxed_in": "r²SCAN", "starting_structure": "a measured one from the Crystallography Open Database"}, "values": {"binding_energy_from_the_fermi_level_eV": 23.53, "binding_energy_shift_eV": 1.93, "initial_state_part_eV": 1.41, "screening_part_eV": 0.53, "counted_from": "the Fermi level", "reference_counted_from": "the Fermi level"}, "ground_state": {"method": "r²SCAN", "program": "our DFT code", "energy_above_hull_meV_per_atom": 22, "magnetic_order": "none"}, "notes_on_the_results": {"notes": ["The supercell has few carriers with which to screen the hole, and its Fermi level rises by 0.3 eV, so the energy may be too high by up to that much.", "The remaining notes are on the crystal's structure and ground state.", "The crystal lies 22 meV per atom above another structure of this formula, a measured one (COD 2106407) in space group P-62m."]}, "run_times": {"this_property": ["VASP, r²SCAN ground state with its core levels, 2 runs (23×23×23 k-mesh): 19 s (1 atom) and 27 s (2 atoms) on 16 vCPUs (AMD EPYC).", "VASP, r²SCAN ΔSCF core-level binding energy from a ground state and a core-hole run, 2 runs (4×4×4 k-mesh): 5.0 min (27 atoms) and 8.4 min (54 atoms) on 16 vCPUs.", "Together these used 3.8 vCPU-hours.", "Its runs, timed or not, include those on its reference."]}}